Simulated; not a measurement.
{"material": "V₂AlC on CdZnTe₂(001)", "family": "metallic compounds on III–V and II–VI semiconductors", "design": {"semiconductor": "CdZnTe2", "face": "(001)", "contact": "V2AlC"}, "name": "V₂AlC on CdZnTe₂(001)", "semiconductor": "CdZnTe2", "semiconductor_face": "(001)", "contact": "V2AlC", "contact_structure": "MAX phase", "contact_space_group": "P6_3/mmc", "spin": "none, so any magnetic order is left out", "terminating_element": null, "segregated_element": null, "method": "Periodic cells of alternating semiconductor and contact, each with two interfaces and its own orientation of the contact, which takes the strain. The learned potential PET-MAD chose each cell's endings and arrangement. Our DFT code then relaxed all but the semiconductor's middle in r²SCAN (PAW, 480 eV). A barrier joins r²SCAN's Fermi level to the bulk's HSE06 band edges through the electrostatic potential in that middle, with spin–orbit coupling in the valence edge. It and the interface energy are means of the cell's two interfaces. The interface energy is against the bulk semiconductor and the strained contact, whose strain energy is the learned potential's, at the chemical potentials given, which are in the middle of any range that is left free, and against the pure element for any added atoms. That with no reservoir has each cell at the potentials that favour it least, of those that the two crystals allow with the difference between the two mixed elements held as given. A relaxation has settled once its forces are under 0.12 eV/Å and the next step promises under 0.03 eV, or once they are under 0.35 eV/Å and two steps have gained under 0.03 eV.", "check_against_measurements": {"summary": "This method failed its comparison with measurements on such contacts. Against 47 published barriers of cleanly laid contacts on III–V crystals, nearly all pure metals and two on an antimony-covered face, it was 0.30 eV off (root mean square), and 0.19 eV too low on average. The difference between two contacts on one crystal was 0.22 eV off, which is worse than the 0.17 eV of predicting none, though the difference between two semiconductors under one metal did beat that. These compounds, the ordered alloys and interface energies are unchecked. So these values are this method's, and aren't known to be a real contact's.", "properties": {}}, "notes": ["every interface is clean and at 0 K; the search lets the outer 3 to 4 Å of each crystal mix, which for a reactive metal can take up most or all of the contact, as that may be only 11 Å thick", "the search is short and can miss the lowest arrangement, and the barriers have no image lowering or band bending", "the k-mesh is shifted to leave out the zone's centre, so states at a band's very edge aren't sampled; a negative barrier means that the Fermi level lies in the band, and its size is rough", "VASP supplied the band edges' small steps from the k-mesh to the true extrema, and the spin–orbit shift", "the two mixed elements' chemical potentials differ as the energies of formation of CdTe and ZnTe do, or as nearly as the contact allows", "CdZnTe₂ is an ordered crystal, which stands for the alloy with equal parts", "a parent compound's calculated gap is 0.2 to 0.4 eV too narrow, so this crystal's is probably narrower than the real alloy's", "the comparison with measurements above has no II–VI crystal; in a separate one, electron barriers on ZnS, ZnTe and CdTe were nearly 0.4 eV too low"], "caution": "Some of these results are doubtful; see the notes after them.", "electron_barrier_eV": 0.9, "hole_barrier_eV": 0.58, "hse06_band_gap_eV": 1.48, "interface_energy_J_per_m2": 0.73, "interface_energy_with_no_reservoir_J_per_m2": 1.92, "values_are": "means over the cells", "cells_without_a_result": 0, "barrier_standard_error_eV": 0.14, "barrier_standard_error_is": "from the difference between a cell's two interfaces", "chemical_potentials_against_the_elements_eV": {"Cd": -0.56, "Zn": -0.56, "Te": -0.56, "V": -0.41, "Al": -0.82, "C": -0.82}, "cells": [{"contact_face": "(0001)", "contact_strains_percent": [1.9, -4.1], "area_angstrom2": 119.8, "formula": "C51Al34Cd24Te56V102Zn24", "electron_barrier_eV": 0.84, "hole_barrier_eV": 0.64, "interface_energy_J_per_m2": 0.81, "rough_electron_barriers_at_the_semiconductors_upper_and_lower_faces_from_the_field_in_its_middle_eV": [1.09, 0.59], "depth_of_the_deepest_atom_whose_bonding_differs_from_the_bulks_angstrom": 3.5, "k_mesh": [4, 2, 1], "largest_force_eV_per_angstrom": 0.111, "relaxation_settled": true, "thickest_mixed_layer_angstrom": 0.0, "contact_atoms": 187, "contact_atoms_over_3.6_angstrom_from_the_semiconductors": 135, "structure_from_the_learned_potential": {"lattice_angstrom": [[4.468, 8.936, 0.0], [-8.936, 8.936, 0.0], [-2.859, 4.365, 45.118]], "species": ["V", "V", "V", "V", "V", "V", "V", "V", "V", "V", "V", "V", "V", "V", "V", "V", "V", "C", "C", "C", "C", "C", "C", "C", "C", "C", "C", "C", "C", "C", "C", "C", "C", "C", "V", "V", "V", "V", "V", "V", "V", "V", "V", "V", "V", "V", "V", "V", "V", "V", "V", "Te", "Te", "Te", "Te", "Te", "Te", "Te", "Cd", "Cd", "Cd", "Cd", "Cd", "Cd", "Te", "Te", "Te", "Te", "Te", "Te", "Zn", "Zn", "Zn", "Zn", "Zn", "Zn", "Te", "Te", "Te", "Te", "Te", "Te", "Cd", "Cd", "Cd", "Cd", "Cd", "Cd", "Te", "Te", "Te", "Te", "Te", "Te", "Zn", "Zn", "Zn", "Zn", "Zn", "Zn", "Te", "Te", "Te", "Te", "Te", "Te", "Cd", "Cd", "Cd", "Cd", "Cd", "Cd", "Te", "Te", "Te", "Te", "Te", "Te", "Zn", "Zn", "Zn", "Zn", "Zn", "Zn", "Te", "Te", "Te", "Te", "Te", "Te", "Cd", "Cd", "Cd", "Cd", "Cd", "Cd", "Te", "Te", "Te", "Te", "Te", "Te", "Zn", "Zn", "Zn", "Zn", "Te", "Te", "Te", "Zn", "Te", "Te", "Te", "Te", "Zn", "V", "V", "V", "V", "V", "V", "V", "V", "V", "V", "V", "V", "V", "V", "V", "V", "V", "C", "C", "C", "C", "C", "C", "C", "C", "C", "C", "C", "C", "C", "C", "C", "C", "C", "V", "V", "V", "V", "V", "V", "V", "V", "V", "V", "V", "V", "V", "V", "V", "V", "V", "Al", "Al", "Al", "Al", "Al", "Al", "Al", "Al", "Al", "Al", "Al", "Al", "Al", "Al", "Al", "Al", "Al", "V", "V", "V", "V", "V", "V", "V", "V", "V", "V", "V", "V", "V", "V", "V", "V", "V", "C", "C", "C", "C", "C", "C", "C", "C", "C", "C", "C", "C", "C", "C", "C", "C", "C", "V", "V", "V", "V", "V", "V", "V", "V", "V", "V", "V", "V", "V", "V", "V", "V", "V", "Al", "Al", "Al", "Al", "Al", "Al", "Al", "Al", "Al", "Al", "Al", "Al", "Al", "Al", "Al", "Al", "Al"], "cartesian_positions_angstrom": [[-1.084, 7.98, -17.185], [-3.991, 8.49, -17.147], [0.756, 10.089, -17.146], [-2.925, 5.865, -17.146], [-2.126, 10.618, -17.133], [-1.855, 3.232, -17.127], [-5.827, 6.4, -17.122], [1.824, 7.417, -17.124], [-0.001, 5.312, -17.112], [-0.3, 12.722, -17.109], [-3.205, 13.23, -17.09], [-5.062, 11.136, -17.084], [-6.89, 9.027, -17.08], [3.681, 9.571, -17.077], [-4.243, 15.853, -17.07], [-6.062, 13.74, -17.064], [1.018, 2.703, -17.052], [-1.338, 6.405, -16.047], [0.469, 8.475, -16.036], [-4.234, 6.897, -16.017], [-2.372, 9.007, -16.029], [3.378, 7.972, -15.984], [-3.443, 11.631, -15.985], [-0.567, 11.13, -16.001], [-1.609, 13.74, -15.969], [-3.179, 4.287, -15.983], [2.33, 10.596, -15.962], [-5.312, 9.533, -15.956], [-7.115, 7.425, -15.933], [1.57, 5.847, -15.935], [-0.314, 3.75, -15.925], [-4.505, 14.268, -15.893], [-6.338, 12.164, -15.885], [-8.19, 10.055, -15.861], [-3.691, 10.019, -14.95], [2.03, 8.983, -14.928], [0.2, 6.895, -14.909], [-2.644, 7.432, -14.904], [-1.625, 4.846, -14.891], [-0.794, 9.527, -14.883], [1.013, 11.626, -14.879], [-2.88, 14.755, -14.844], [-5.506, 7.942, -14.843], [-4.497, 5.35, -14.832], [1.288, 4.262, -14.8], [-6.628, 10.556, -14.779], [3.12, 6.416, -14.774], [-1.866, 12.145, -14.774], [-4.739, 12.661, -14.765], [-8.437, 8.424, -14.77], [-0.605, 2.203, -14.759], [-0.969, 7.833, -12.747], [-3.566, 11.147, -12.707], [3.159, 8.528, -12.684], [-2.07, 3.554, -12.692], [-1.608, 13.926, -12.64], [-6.687, 8.855, -12.651], [-6.141, 13.725, -12.638], [-0.165, 10.838, -12.407], [-3.836, 7.06, -12.401], [0.783, 2.566, -12.202], [2.14, 6.747, -10.519], [-6.741, 6.92, -10.437], [-2.459, 11.133, -9.777], [0.191, 11.094, -9.489], [-4.172, 6.799, -9.463], [-0.111, 2.264, -9.484], [-0.274, 6.629, -9.322], [-5.045, 11.169, -9.22], [-4.514, 15.626, -8.985], [-4.408, 4.5, -7.917], [-4.473, 8.977, -7.818], [-4.486, 13.254, -7.707], [0.022, 0.211, -7.85], [0.025, 4.404, -7.922], [0.024, 8.799, -7.854], [-2.234, 13.403, -6.376], [-6.702, 8.936, -6.376], [2.234, 4.468, -6.376], [2.234, 8.936, -6.376], [-2.234, 4.468, -6.376], [-2.234, 8.936, -6.376], [-2.234, 11.169, -4.653], [-6.702, 6.702, -4.653], [-6.702, 11.169, -4.653], [2.234, 6.702, -4.653], [-2.234, 2.234, -4.653], [-2.234, 6.702, -4.653], [0.0, 11.169, -2.929], [-4.468, 6.702, -2.929], [-4.468, 11.169, -2.929], [-4.468, 15.637, -2.929], [0.0, 2.234, -2.929], [0.0, 6.702, -2.929], [-4.468, 4.468, -1.464], [-4.468, 8.936, -1.464], [-4.468, 13.403, -1.464], [0.0, 0.0, -1.464], [0.0, 4.468, -1.464], [0.0, 8.936, -1.464], [-2.234, 13.403, 0.0], [-6.702, 8.936, 0.0], [2.234, 4.468, 0.0], [2.234, 8.936, 0.0], [-2.234, 4.468, 0.0], [-2.234, 8.936, 0.0], [-2.234, 11.169, 1.724], [-6.702, 6.702, 1.724], [-6.702, 11.169, 1.724], [2.234, 6.702, 1.724], [-2.234, 2.234, 1.724], [-2.234, 6.702, 1.724], [0.0, 11.169, 3.447], [-4.468, 6.702, 3.447], [-4.468, 11.169, 3.447], [-4.468, 15.637, 3.447], [0.0, 2.234, 3.447], [0.0, 6.702, 3.447], [-4.468, 4.468, 4.912], [-4.468, 8.936, 4.912], [-4.468, 13.403, 4.912], [0.0, 0.0, 4.912], [0.0, 4.468, 4.912], [0.0, 8.936, 4.912], [-2.234, 13.403, 6.376], [-6.702, 8.936, 6.376], [2.234, 4.468, 6.376], [2.234, 8.936, 6.376], [-2.234, 4.468, 6.376], [-2.234, 8.936, 6.376], [-2.302, 11.145, 8.09], [-6.469, 6.72, 8.16], [-7.017, 11.154, 8.128], [2.384, 6.706, 8.117], [-2.31, 2.249, 8.055], [-2.212, 6.666, 8.089], [-0.232, 2.132, 9.785], [-0.09, 11.488, 9.723], [-4.26, 6.861, 9.906], [0.053, 6.585, 9.855], [-4.321, 16.004, 9.901], [-4.589, 11.106, 9.862], [0.021, 9.078, 10.361], [-4.242, 13.534, 10.512], [-3.781, 6.518, 12.507], [-0.404, 6.072, 12.487], [-2.438, 3.968, 12.516], [-2.285, 13.068, 12.524], [-1.789, 8.929, 12.548], [-4.277, 10.779, 12.519], [1.835, 9.408, 12.582], [2.584, 5.468, 12.596], [-6.126, 8.258, 12.625], [-7.527, 11.338, 12.624], [-4.573, 16.666, 12.641], [-1.85, 7.128, 14.643], [0.007, 9.221, 14.672], [1.836, 11.267, 14.674], [-0.809, 4.462, 14.674], [1.079, 6.535, 14.68], [-5.803, 10.218, 14.698], [-1.093, 11.842, 14.7], [-3.683, 4.996, 14.717], [-3.903, 12.332, 14.723], [-2.108, 14.47, 14.748], [-6.797, 12.846, 14.758], [-2.925, 9.753, 14.764], [-4.989, 15.008, 14.787], [-4.762, 7.603, 14.798], [2.954, 8.684, 14.818], [0.291, 1.795, 14.827], [-7.623, 8.134, 14.837], [-0.262, 7.612, 15.767], [-2.102, 5.502, 15.778], [0.519, 12.327, 15.798], [0.796, 4.977, 15.797], [-1.063, 2.877, 15.819], [-1.322, 10.243, 15.826], [-3.151, 8.141, 15.837], [-5.237, 13.384, 15.86], [2.629, 7.072, 15.87], [-2.354, 12.868, 15.874], [-4.224, 10.774, 15.882], [1.577, 9.702, 15.876], [-4.993, 6.023, 15.884], [-7.098, 11.272, 15.916], [-3.402, 15.486, 15.927], [-6.04, 8.664, 15.943], [0.018, 0.241, 15.974], [-0.534, 6.023, 16.939], [0.262, 10.75, 16.964], [-2.369, 3.917, 16.967], [-1.561, 8.634, 16.97], [1.287, 8.101, 16.973], [-3.378, 6.538, 16.983], [-0.767, 13.364, 17.0], [0.505, 3.425, 16.996], [-5.514, 11.799, 17.008], [2.351, 5.482, 17.012], [-2.614, 11.273, 17.017], [-3.675, 13.883, 17.023], [-4.448, 9.18, 17.024], [-1.343, 1.315, 17.024], [-6.289, 7.056, 17.056], [-4.738, 16.51, 17.066], [-7.339, 9.701, 17.069], [-6.836, 12.82, 19.186], [1.044, 6.512, 19.172], [0.006, 9.144, 19.167], [-1.823, 7.039, 19.167], [-2.871, 9.664, 19.182], [-3.936, 12.291, 19.193], [-4.996, 14.912, 19.198], [2.874, 8.62, 19.186], [1.829, 11.259, 19.177], [-1.038, 11.768, 19.182], [-2.094, 14.389, 19.195], [-7.615, 8.089, 19.209], [0.254, 1.798, 19.193], [-0.795, 4.422, 19.166], [-3.669, 4.941, 19.173], [-4.709, 7.564, 19.189], [-5.764, 10.198, 19.201], [2.358, 5.488, 21.369], [1.309, 8.115, 21.366], [0.264, 10.741, 21.367], [-1.571, 8.639, 21.365], [-2.622, 11.267, 21.37], [-3.679, 13.895, 21.373], [-4.738, 16.526, 21.367], [-1.321, 1.286, 21.365], [-2.365, 3.912, 21.366], [-0.783, 13.369, 21.369], [-6.303, 7.062, 21.369], [-7.362, 9.697, 21.368], [0.519, 3.39, 21.368], [-0.527, 6.013, 21.366], [-3.41, 6.536, 21.366], [-4.46, 9.166, 21.368], [-5.52, 11.798, 21.373], [-5.258, 13.385, 22.509], [2.623, 7.078, 22.505], [1.575, 9.704, 22.505], [-0.264, 7.602, 22.505], [-1.311, 10.228, 22.506], [-2.361, 12.857, 22.508], [-3.416, 15.487, 22.503], [-0.004, 0.245, 22.502], [-1.055, 2.873, 22.505], [0.528, 12.332, 22.505], [-4.988, 6.024, 22.503], [-6.043, 8.653, 22.501], [-7.1, 11.284, 22.506], [0.783, 4.976, 22.508], [-2.102, 5.5, 22.505], [-3.149, 8.126, 22.502], [-4.202, 10.755, 22.507], [-6.838, 12.872, 23.645], [1.047, 6.564, 23.647], [0.002, 9.188, 23.648], [-1.836, 7.087, 23.647], [-2.882, 9.71, 23.644], [-3.936, 12.342, 23.644], [-4.996, 14.976, 23.642], [2.887, 8.667, 23.644], [1.84, 11.293, 23.647], [-1.042, 11.816, 23.647], [-2.094, 14.447, 23.644], [-7.622, 8.14, 23.639], [0.257, 1.832, 23.643], [-0.793, 4.462, 23.648], [-3.674, 4.985, 23.647], [-4.723, 7.611, 23.643], [-5.78, 10.238, 23.641], [2.353, 5.544, 25.822], [1.307, 8.162, 25.839], [0.268, 10.779, 25.837], [-1.567, 8.678, 25.842], [-2.617, 11.306, 25.813], [-3.681, 13.957, 25.804], [-4.737, 16.585, 25.824], [-1.329, 1.332, 25.833], [-2.375, 3.957, 25.842], [-0.779, 13.422, 25.829], [-6.311, 7.124, 25.818], [-7.37, 9.745, 25.815], [0.505, 3.437, 25.825], [-0.539, 6.061, 25.843], [-3.408, 6.587, 25.834], [-4.46, 9.213, 25.818], [-5.531, 11.843, 25.803]]}, "structure_relaxed_in_r2scan": {"lattice_angstrom": [[4.468, 8.936, 0.0], [-8.936, 8.936, 0.0], [-2.852, 4.368, 45.078]], "species": ["V", "V", "V", "V", "V", "V", "V", "V", "V", "V", "V", "V", "V", "V", "V", "V", "V", "C", "C", "C", "C", "C", "C", "C", "C", "C", "C", "C", "C", "C", "C", "C", "C", "C", "V", "V", "V", "V", "V", "V", "V", "V", "V", "V", "V", "V", "V", "V", "V", "V", "V", "Te", "Te", "Te", "Te", "Te", "Te", "Te", "Cd", "Cd", "Cd", "Cd", "Cd", "Cd", "Te", "Te", "Te", "Te", "Te", "Te", "Zn", "Zn", "Zn", "Zn", "Zn", "Zn", "Te", "Te", "Te", "Te", "Te", "Te", "Cd", "Cd", "Cd", "Cd", "Cd", "Cd", "Te", "Te", "Te", "Te", "Te", "Te", "Zn", "Zn", "Zn", "Zn", "Zn", "Zn", "Te", "Te", "Te", "Te", "Te", "Te", "Cd", "Cd", "Cd", "Cd", "Cd", "Cd", "Te", "Te", "Te", "Te", "Te", "Te", "Zn", "Zn", "Zn", "Zn", "Zn", "Zn", "Te", "Te", "Te", "Te", "Te", "Te", "Cd", "Cd", "Cd", "Cd", "Cd", "Cd", "Te", "Te", "Te", "Te", "Te", "Te", "Zn", "Zn", "Zn", "Zn", "Te", "Te", "Te", "Zn", "Te", "Te", "Te", "Te", "Zn", "V", "V", "V", "V", "V", "V", "V", "V", "V", "V", "V", "V", "V", "V", "V", "V", "V", "C", "C", "C", "C", "C", "C", "C", "C", "C", "C", "C", "C", "C", "C", "C", "C", "C", "V", "V", "V", "V", "V", "V", "V", "V", "V", "V", "V", "V", "V", "V", "V", "V", "V", "Al", "Al", "Al", "Al", "Al", "Al", "Al", "Al", "Al", "Al", "Al", "Al", "Al", "Al", "Al", "Al", "Al", "V", "V", "V", "V", "V", "V", "V", "V", "V", "V", "V", "V", "V", "V", "V", "V", "V", "C", "C", "C", "C", "C", "C", "C", "C", "C", "C", "C", "C", "C", "C", "C", "C", "C", "V", "V", "V", "V", "V", "V", "V", "V", "V", "V", "V", "V", "V", "V", "V", "V", "V", "Al", "Al", "Al", "Al", "Al", "Al", "Al", "Al", "Al", "Al", "Al", "Al", "Al", "Al", "Al", "Al", "Al"], "cartesian_positions_angstrom": [[-1.084, 7.984, -17.175], [-3.984, 8.5, -17.154], [0.735, 10.099, -17.134], [-2.926, 5.871, -17.136], [-2.134, 10.627, -17.123], [-1.877, 3.254, -17.113], [-5.825, 6.402, -17.125], [1.809, 7.425, -17.121], [-0.026, 5.333, -17.113], [-0.304, 12.725, -17.092], [-3.205, 13.246, -17.085], [-5.057, 11.158, -17.091], [-6.896, 9.028, -17.101], [3.656, 9.573, -17.086], [-4.242, 15.863, -17.069], [-6.067, 13.755, -17.068], [1.004, 2.716, -17.045], [-1.346, 6.408, -16.03], [0.463, 8.481, -16.02], [-4.239, 6.91, -16.019], [-2.383, 9.019, -16.012], [3.374, 7.973, -15.985], [-3.451, 11.646, -15.975], [-0.575, 11.139, -15.974], [-1.616, 13.751, -15.952], [-3.193, 4.296, -15.947], [2.318, 10.596, -15.962], [-5.314, 9.54, -15.994], [-7.114, 7.43, -15.938], [1.564, 5.847, -15.94], [-0.317, 3.753, -15.926], [-4.501, 14.273, -15.889], [-6.343, 12.163, -15.885], [-8.196, 10.057, -15.888], [-3.711, 10.031, -14.955], [2.023, 8.966, -14.931], [0.204, 6.875, -14.918], [-2.658, 7.426, -14.922], [-1.611, 4.837, -14.887], [-0.802, 9.525, -14.895], [1.015, 11.616, -14.882], [-2.889, 14.766, -14.848], [-5.5, 7.96, -14.88], [-4.511, 5.364, -14.836], [1.275, 4.263, -14.813], [-6.629, 10.525, -14.818], [3.12, 6.415, -14.793], [-1.882, 12.15, -14.758], [-4.758, 12.667, -14.766], [-8.423, 8.441, -14.771], [-0.62, 2.179, -14.778], [-0.993, 7.827, -12.768], [-3.564, 11.179, -12.732], [3.209, 8.559, -12.719], [-2.031, 3.506, -12.702], [-1.536, 13.87, -12.639], [-6.617, 8.806, -12.663], [-6.176, 13.772, -12.65], [-0.143, 10.8, -12.448], [-3.858, 7.056, -12.463], [0.817, 2.499, -12.259], [2.142, 6.784, -10.544], [-6.75, 6.886, -10.464], [-2.439, 11.122, -9.767], [0.214, 11.09, -9.482], [-4.188, 6.801, -9.453], [-0.152, 2.265, -9.494], [-0.269, 6.641, -9.319], [-5.03, 11.162, -9.23], [-4.518, 15.624, -8.986], [-4.413, 4.502, -7.918], [-4.479, 8.975, -7.82], [-4.487, 13.238, -7.713], [0.024, 0.224, -7.856], [0.035, 4.399, -7.934], [0.024, 8.806, -7.852], [-2.234, 13.403, -6.376], [-6.702, 8.936, -6.376], [2.234, 4.468, -6.376], [2.234, 8.936, -6.376], [-2.234, 4.468, -6.376], [-2.234, 8.936, -6.376], [-2.234, 11.169, -4.653], [-6.702, 6.702, -4.653], [-6.702, 11.169, -4.653], [2.234, 6.702, -4.653], [-2.234, 2.234, -4.653], [-2.234, 6.702, -4.653], [0.0, 11.169, -2.929], [-4.468, 6.702, -2.929], [-4.468, 11.169, -2.929], [-4.468, 15.637, -2.929], [0.0, 2.234, -2.929], [0.0, 6.702, -2.929], [-4.468, 4.468, -1.464], [-4.468, 8.936, -1.464], [-4.468, 13.403, -1.464], [0.0, 0.0, -1.464], [0.0, 4.468, -1.464], [0.0, 8.936, -1.464], [-2.234, 13.403, 0.0], [-6.702, 8.936, 0.0], [2.234, 4.468, 0.0], [2.234, 8.936, 0.0], [-2.234, 4.468, 0.0], [-2.234, 8.936, 0.0], [-2.234, 11.169, 1.724], [-6.702, 6.702, 1.724], [-6.702, 11.169, 1.724], [2.234, 6.702, 1.724], [-2.234, 2.234, 1.724], [-2.234, 6.702, 1.724], [0.0, 11.169, 3.447], [-4.468, 6.702, 3.447], [-4.468, 11.169, 3.447], [-4.468, 15.637, 3.447], [0.0, 2.234, 3.447], [0.0, 6.702, 3.447], [-4.468, 4.468, 4.912], [-4.468, 8.936, 4.912], [-4.468, 13.403, 4.912], [0.0, 0.0, 4.912], [0.0, 4.468, 4.912], [0.0, 8.936, 4.912], [-2.234, 13.403, 6.376], [-6.702, 8.936, 6.376], [2.234, 4.468, 6.376], [2.234, 8.936, 6.376], [-2.234, 4.468, 6.376], [-2.234, 8.936, 6.376], [-2.297, 11.146, 8.088], [-6.475, 6.72, 8.156], [-7.023, 11.16, 8.136], [2.378, 6.709, 8.119], [-2.311, 2.245, 8.072], [-2.196, 6.666, 8.106], [-0.225, 2.108, 9.811], [-0.094, 11.516, 9.721], [-4.276, 6.848, 9.902], [0.06, 6.604, 9.878], [-4.319, 15.999, 9.914], [-4.585, 11.089, 9.856], [0.001, 9.108, 10.373], [-4.198, 13.518, 10.474], [-3.963, 6.421, 12.512], [-0.39, 6.15, 12.543], [-2.388, 4.048, 12.555], [-2.3, 13.005, 12.57], [-1.845, 8.865, 12.561], [-4.236, 10.781, 12.547], [1.825, 9.504, 12.6], [2.528, 5.555, 12.636], [-6.12, 8.339, 12.644], [-7.473, 11.351, 12.637], [-4.534, 16.648, 12.646], [-1.832, 7.136, 14.678], [0.001, 9.213, 14.664], [1.846, 11.298, 14.699], [-0.81, 4.472, 14.726], [1.07, 6.525, 14.745], [-5.786, 10.233, 14.7], [-1.08, 11.845, 14.736], [-3.688, 4.992, 14.753], [-3.914, 12.335, 14.754], [-2.099, 14.476, 14.76], [-6.812, 12.859, 14.771], [-2.925, 9.738, 14.774], [-5.002, 14.991, 14.797], [-4.767, 7.605, 14.797], [2.926, 8.701, 14.79], [0.296, 1.817, 14.817], [-7.624, 8.145, 14.832], [-0.263, 7.609, 15.801], [-2.104, 5.501, 15.82], [0.521, 12.323, 15.832], [0.801, 4.968, 15.856], [-1.053, 2.874, 15.848], [-1.325, 10.236, 15.832], [-3.153, 8.135, 15.849], [-5.24, 13.377, 15.878], [2.632, 7.069, 15.877], [-2.357, 12.862, 15.88], [-4.216, 10.763, 15.888], [1.582, 9.704, 15.872], [-4.999, 6.022, 15.894], [-7.096, 11.266, 15.917], [-3.404, 15.482, 15.902], [-6.041, 8.658, 15.932], [0.009, 0.242, 15.944], [-0.529, 6.018, 16.97], [0.27, 10.726, 16.975], [-2.374, 3.899, 17.0], [-1.565, 8.634, 16.987], [1.296, 8.102, 16.996], [-3.394, 6.534, 16.997], [-0.775, 13.36, 17.013], [0.522, 3.395, 17.025], [-5.516, 11.784, 17.025], [2.374, 5.474, 17.034], [-2.621, 11.262, 17.026], [-3.673, 13.888, 17.028], [-4.457, 9.167, 17.027], [-1.327, 1.293, 17.029], [-6.298, 7.051, 17.062], [-4.733, 16.512, 17.05], [-7.354, 9.684, 17.069], [-6.833, 12.788, 19.195], [1.043, 6.486, 19.18], [0.007, 9.117, 19.177], [-1.826, 7.015, 19.177], [-2.872, 9.637, 19.186], [-3.937, 12.262, 19.195], [-4.991, 14.886, 19.202], [2.878, 8.589, 19.19], [1.828, 11.226, 19.183], [-1.036, 11.74, 19.183], [-2.093, 14.359, 19.198], [-7.618, 8.061, 19.209], [0.256, 1.766, 19.199], [-0.794, 4.394, 19.18], [-3.67, 4.917, 19.182], [-4.709, 7.536, 19.194], [-5.768, 10.167, 19.202], [2.363, 5.483, 21.358], [1.312, 8.109, 21.357], [0.266, 10.735, 21.353], [-1.572, 8.633, 21.354], [-2.622, 11.261, 21.355], [-3.675, 13.89, 21.356], [-4.731, 16.519, 21.358], [-1.317, 1.276, 21.357], [-2.363, 3.902, 21.354], [-0.783, 13.364, 21.355], [-6.302, 7.055, 21.358], [-7.357, 9.686, 21.357], [0.524, 3.379, 21.358], [-0.525, 6.006, 21.354], [-3.41, 6.53, 21.354], [-4.462, 9.159, 21.355], [-5.516, 11.788, 21.358], [-5.256, 13.385, 22.496], [2.624, 7.078, 22.498], [1.575, 9.704, 22.498], [-0.264, 7.601, 22.498], [-1.31, 10.228, 22.495], [-2.36, 12.857, 22.495], [-3.415, 15.486, 22.496], [-0.002, 0.244, 22.496], [-1.053, 2.872, 22.498], [0.53, 12.332, 22.495], [-4.988, 6.023, 22.495], [-6.042, 8.652, 22.495], [-7.098, 11.283, 22.497], [0.786, 4.975, 22.498], [-2.101, 5.499, 22.495], [-3.149, 8.126, 22.494], [-4.201, 10.754, 22.496], [-6.836, 12.879, 23.637], [1.048, 6.571, 23.639], [-0.001, 9.197, 23.638], [-1.84, 7.094, 23.639], [-2.887, 9.72, 23.634], [-3.939, 12.351, 23.633], [-4.995, 14.981, 23.633], [2.888, 8.672, 23.637], [1.838, 11.299, 23.638], [-1.046, 11.825, 23.635], [-2.099, 14.454, 23.635], [-7.623, 8.146, 23.635], [0.261, 1.838, 23.636], [-0.793, 4.469, 23.637], [-3.678, 4.993, 23.638], [-4.727, 7.618, 23.634], [-5.782, 10.247, 23.632], [2.354, 5.574, 25.797], [1.309, 8.188, 25.811], [0.273, 10.805, 25.809], [-1.562, 8.703, 25.81], [-2.618, 11.333, 25.782], [-3.681, 13.984, 25.779], [-4.735, 16.616, 25.803], [-1.328, 1.356, 25.81], [-2.377, 3.98, 25.809], [-0.778, 13.449, 25.803], [-6.31, 7.151, 25.795], [-7.365, 9.771, 25.79], [0.505, 3.464, 25.794], [-0.538, 6.089, 25.814], [-3.405, 6.613, 25.808], [-4.458, 9.242, 25.789], [-5.524, 11.868, 25.775]]}}, {"contact_face": "(0001)", "contact_strains_percent": [6.8, -2.7], "area_angstrom2": 119.8, "formula": "C48Al32Cd24Te55V96Zn24", "electron_barrier_eV": 0.95, "hole_barrier_eV": 0.52, "interface_energy_J_per_m2": 0.65, "rough_electron_barriers_at_the_semiconductors_upper_and_lower_faces_from_the_field_in_its_middle_eV": [1.06, 0.84], "depth_of_the_deepest_atom_whose_bonding_differs_from_the_bulks_angstrom": 3.6, "k_mesh": [4, 2, 1], "largest_force_eV_per_angstrom": 0.085, "relaxation_settled": true, "thickest_mixed_layer_angstrom": 0.0, "contact_atoms": 176, "contact_atoms_over_3.6_angstrom_from_the_semiconductors": 124, "structure_from_the_learned_potential": {"lattice_angstrom": [[4.468, 8.936, 0.0], [-8.936, 8.936, 0.0], [3.183, -1.688, 44.536]], "species": ["V", "V", "V", "V", "V", "V", "V", "V", "V", "V", "V", "V", "V", "V", "V", "V", "C", "C", "C", "C", "C", "C", "C", "C", "C", "C", "C", "C", "C", "C", "C", "C", "V", "V", "V", "V", "V", "V", "V", "V", "V", "V", "V", "V", "V", "V", "V", "V", "Te", "Te", "Te", "Te", "Te", "Te", "Te", "Cd", "Cd", "Cd", "Cd", "Cd", "Cd", "Te", "Te", "Te", "Te", "Te", "Te", "Zn", "Zn", "Zn", "Zn", "Zn", "Zn", "Te", "Te", "Te", "Te", "Te", "Te", "Cd", "Cd", "Cd", "Cd", "Cd", "Cd", "Te", "Te", "Te", "Te", "Te", "Te", "Zn", "Zn", "Zn", "Zn", "Zn", "Zn", "Te", "Te", "Te", "Te", "Te", "Te", "Cd", "Cd", "Cd", "Cd", "Cd", "Cd", "Te", "Te", "Te", "Te", "Te", "Te", "Zn", "Zn", "Zn", "Zn", "Zn", "Zn", "Te", "Te", "Te", "Te", "Te", "Te", "Cd", "Cd", "Cd", "Cd", "Cd", "Cd", "Te", "Te", "Te", "Te", "Te", "Te", "Zn", "Zn", "Zn", "Zn", "Te", "Zn", "Te", "Te", "Te", "Te", "Te", "Zn", "V", "V", "V", "V", "V", "V", "V", "V", "V", "V", "V", "V", "V", "V", "V", "V", "C", "C", "C", "C", "C", "C", "C", "C", "C", "C", "C", "C", "C", "C", "C", "C", "V", "V", "V", "V", "V", "V", "V", "V", "V", "V", "V", "V", "V", "V", "V", "V", "Al", "Al", "Al", "Al", "Al", "Al", "Al", "Al", "Al", "Al", "Al", "Al", "Al", "Al", "Al", "Al", "V", "V", "V", "V", "V", "V", "V", "V", "V", "V", "V", "V", "V", "V", "V", "V", "C", "C", "C", "C", "C", "C", "C", "C", "C", "C", "C", "C", "C", "C", "C", "C", "V", "V", "V", "V", "V", "V", "V", "V", "V", "V", "V", "V", "V", "V", "V", "V", "Al", "Al", "Al", "Al", "Al", "Al", "Al", "Al", "Al", "Al", "Al", "Al", "Al", "Al", "Al", "Al"], "cartesian_positions_angstrom": [[-7.713, 7.95, -16.922], [-2.956, 14.087, -16.913], [-7.961, 10.745, -16.892], [-0.112, 12.972, -16.876], [-1.804, 2.9, -16.87], [2.886, 9.06, -16.871], [-5.426, 12.407, -16.869], [-5.752, 15.214, -16.873], [0.705, 4.607, -16.851], [-4.825, 6.883, -16.848], [-5.098, 9.614, -16.834], [-2.637, 11.265, -16.811], [-2.069, 5.76, -16.818], [0.406, 7.422, -16.792], [0.118, 10.16, -16.775], [-2.37, 8.53, -16.738], [-1.154, 14.322, -15.864], [-2.803, 4.233, -15.817], [-4.014, 15.37, -15.838], [-6.196, 10.923, -15.807], [0.178, 0.309, -15.809], [-3.676, 12.617, -15.775], [-6.461, 13.696, -15.785], [-5.922, 8.141, -15.779], [-0.019, 3.105, -15.775], [-0.881, 11.517, -15.703], [-0.322, 5.894, -15.702], [1.904, 10.379, -15.703], [2.183, 7.567, -15.699], [-3.123, 7.026, -15.638], [-3.406, 9.813, -15.611], [-0.608, 8.713, -15.596], [-6.974, 9.442, -14.796], [-2.265, 15.577, -14.795], [-1.895, 12.89, -14.736], [-3.886, 5.469, -14.682], [-4.959, 16.69, -14.698], [0.91, 11.746, -14.667], [-0.777, 1.612, -14.687], [-1.072, 4.356, -14.671], [1.448, 6.029, -14.67], [-4.462, 11.148, -14.653], [-4.729, 13.899, -14.633], [-7.179, 12.213, -14.621], [-1.338, 7.209, -14.587], [1.224, 8.89, -14.565], [-1.646, 10.073, -14.509], [-4.222, 8.3, -14.488], [-5.355, 6.336, -12.639], [-2.897, 11.962, -12.596], [-5.79, 9.92, -12.59], [-2.571, 4.311, -12.493], [3.082, 9.045, -12.506], [-6.454, 13.743, -12.454], [-2.373, 8.422, -12.423], [0.486, 7.064, -12.252], [0.261, 10.55, -12.206], [-3.91, 15.562, -12.2], [0.213, 2.751, -12.169], [-2.343, 6.389, -10.049], [-2.402, 11.149, -9.675], [0.251, 11.104, -9.38], [0.276, 6.692, -9.402], [-0.213, 2.29, -9.438], [-4.521, 15.63, -9.443], [-4.986, 11.184, -9.173], [-4.837, 6.746, -9.17], [-4.46, 4.571, -7.76], [-4.49, 8.967, -7.759], [-4.48, 13.477, -7.904], [0.051, -0.0, -8.039], [0.069, 4.355, -7.897], [0.036, 8.886, -7.831], [-2.234, 13.403, -6.376], [-6.702, 8.936, -6.376], [2.234, 4.468, -6.376], [2.234, 8.936, -6.376], [-2.234, 4.468, -6.376], [-2.234, 8.936, -6.376], [-2.234, 11.169, -4.653], [-6.702, 6.702, -4.653], [-6.702, 11.169, -4.653], [2.234, 6.702, -4.653], [-2.234, 2.234, -4.653], [-2.234, 6.702, -4.653], [0.0, 11.169, -2.929], [-4.468, 6.702, -2.929], [-4.468, 11.169, -2.929], [-4.468, 15.637, -2.929], [0.0, 2.234, -2.929], [0.0, 6.702, -2.929], [-4.468, 4.468, -1.464], [-4.468, 8.936, -1.464], [-4.468, 13.403, -1.464], [0.0, 0.0, -1.464], [0.0, 4.468, -1.464], [0.0, 8.936, -1.464], [-2.234, 13.403, 0.0], [-6.702, 8.936, 0.0], [2.234, 4.468, 0.0], [2.234, 8.936, 0.0], [-2.234, 4.468, 0.0], [-2.234, 8.936, 0.0], [-2.234, 11.169, 1.724], [-6.702, 6.702, 1.724], [-6.702, 11.169, 1.724], [2.234, 6.702, 1.724], [-2.234, 2.234, 1.724], [-2.234, 6.702, 1.724], [0.0, 11.169, 3.447], [-4.468, 6.702, 3.447], [-4.468, 11.169, 3.447], [-4.468, 15.637, 3.447], [0.0, 2.234, 3.447], [0.0, 6.702, 3.447], [-4.468, 4.468, 4.912], [-4.468, 8.936, 4.912], [-4.468, 13.403, 4.912], [0.0, 0.0, 4.912], [0.0, 4.468, 4.912], [0.0, 8.936, 4.912], [-2.234, 13.403, 6.376], [-6.702, 8.936, 6.376], [2.234, 4.468, 6.376], [2.234, 8.936, 6.376], [-2.234, 4.468, 6.376], [-2.234, 8.936, 6.376], [-2.132, 11.198, 8.116], [-6.814, 6.721, 8.122], [-6.738, 11.196, 8.092], [2.318, 6.743, 8.194], [-2.24, 2.232, 8.156], [-2.271, 6.717, 8.025], [-4.482, 6.577, 9.663], [0.043, 1.691, 9.778], [-0.009, 10.622, 9.788], [-4.466, 15.36, 9.931], [-4.377, 11.429, 9.85], [-0.136, 6.566, 9.908], [-0.124, 4.097, 10.326], [-4.597, 8.958, 10.425], [-0.196, 10.973, 12.364], [-4.53, 16.04, 12.459], [-2.732, 9.029, 12.467], [-3.628, 12.003, 12.461], [-2.006, 3.69, 12.498], [-6.609, 8.988, 12.495], [-1.111, 13.936, 12.527], [-6.406, 13.218, 12.548], [1.685, 8.491, 12.547], [-0.837, 6.637, 12.55], [0.275, 12.435, 14.564], [-4.738, 9.06, 14.569], [-7.303, 7.378, 14.585], [-2.294, 10.726, 14.602], [0.818, 6.861, 14.643], [-7.528, 10.211, 14.654], [3.3, 8.482, 14.668], [-5.313, 14.618, 14.667], [-5.065, 11.929, 14.663], [-4.514, 6.207, 14.665], [0.564, 9.66, 14.679], [-1.668, 5.167, 14.693], [-2.56, 13.478, 14.683], [-1.43, 2.384, 14.701], [-1.978, 7.913, 14.698], [1.137, 4.043, 14.732], [-5.517, 7.569, 15.661], [-8.286, 8.696, 15.686], [-5.786, 10.363, 15.688], [-0.516, 10.95, 15.717], [-0.201, 8.148, 15.729], [-3.564, 14.825, 15.73], [2.588, 7.014, 15.738], [0.33, 2.553, 15.755], [2.295, 9.81, 15.758], [-2.743, 6.445, 15.751], [-2.999, 9.252, 15.755], [0.074, 5.353, 15.765], [-0.778, 13.713, 15.77], [-3.304, 12.018, 15.775], [-2.444, 3.661, 15.785], [-6.082, 13.164, 15.836], [-6.535, 8.858, 16.82], [-3.774, 7.764, 16.826], [-4.058, 10.532, 16.831], [-4.566, 16.153, 16.836], [-1.24, 9.446, 16.834], [-0.39, 1.038, 16.839], [-1.821, 15.048, 16.834], [-1.521, 12.225, 16.838], [1.244, 11.113, 16.855], [-3.483, 4.961, 16.854], [-0.952, 6.656, 16.867], [1.55, 8.318, 16.87], [1.826, 5.56, 16.874], [-6.828, 11.637, 16.873], [-4.318, 13.35, 16.872], [-0.679, 3.857, 16.882], [-2.034, 7.953, 19.005], [0.2, 12.414, 19.011], [-2.308, 10.74, 19.002], [-4.545, 6.277, 19.003], [-2.575, 13.537, 19.007], [-5.094, 11.845, 19.013], [-4.83, 9.058, 19.0], [-7.329, 7.391, 19.002], [-5.368, 14.659, 19.012], [-7.612, 10.166, 19.008], [3.288, 8.503, 19.008], [0.762, 6.835, 19.02], [1.048, 4.034, 19.017], [-1.47, 2.352, 19.01], [0.476, 9.625, 19.009], [-1.753, 5.158, 19.015], [-3.76, 7.759, 21.167], [-1.525, 12.227, 21.169], [-4.04, 10.55, 21.167], [-1.804, 15.021, 21.169], [-4.318, 13.345, 21.165], [-6.831, 11.668, 21.168], [-6.553, 8.877, 21.17], [-4.598, 16.14, 21.168], [1.827, 5.527, 21.167], [-0.409, 1.061, 21.17], [1.548, 8.323, 21.166], [-0.967, 6.646, 21.167], [-0.687, 3.851, 21.168], [1.269, 11.113, 21.17], [-1.246, 9.436, 21.167], [-3.48, 4.969, 21.17], [-3.008, 9.248, 22.267], [-0.775, 13.718, 22.27], [-3.29, 12.04, 22.266], [-5.523, 7.575, 22.27], [-3.571, 14.835, 22.267], [-6.08, 13.161, 22.266], [-5.801, 10.368, 22.269], [-8.316, 8.694, 22.27], [2.576, 7.019, 22.266], [0.343, 2.552, 22.271], [2.299, 9.811, 22.27], [-0.212, 8.134, 22.265], [0.066, 5.344, 22.267], [-2.447, 3.668, 22.271], [-0.493, 10.925, 22.269], [-2.728, 6.459, 22.268], [-1.971, 7.946, 23.366], [0.259, 12.413, 23.369], [-2.256, 10.736, 23.364], [-4.488, 6.272, 23.369], [-2.542, 13.53, 23.363], [-5.052, 11.859, 23.367], [-4.768, 9.063, 23.367], [-7.29, 7.388, 23.367], [-5.334, 14.65, 23.369], [-7.564, 10.184, 23.37], [3.325, 8.505, 23.37], [0.822, 6.832, 23.368], [1.098, 4.043, 23.37], [-1.416, 2.363, 23.373], [0.54, 9.618, 23.368], [-1.691, 5.158, 23.368], [-3.685, 7.764, 25.512], [-1.497, 12.225, 25.506], [-3.991, 10.561, 25.514], [-1.785, 15.018, 25.506], [-4.295, 13.36, 25.527], [-6.782, 11.68, 25.529], [-6.511, 8.872, 25.511], [-4.578, 16.137, 25.538], [1.871, 5.543, 25.551], [-0.365, 1.038, 25.529], [1.596, 8.309, 25.554], [-0.876, 6.654, 25.534], [-0.615, 3.862, 25.526], [1.315, 11.088, 25.52], [-1.176, 9.43, 25.526], [-3.41, 4.97, 25.509]]}, "structure_relaxed_in_r2scan": {"lattice_angstrom": [[4.468, 8.936, 0.0], [-8.936, 8.936, 0.0], [3.194, -1.727, 44.457]], "species": ["V", "V", "V", "V", "V", "V", "V", "V", "V", "V", "V", "V", "V", "V", "V", "V", "C", "C", "C", "C", "C", "C", "C", "C", "C", "C", "C", "C", "C", "C", "C", "C", "V", "V", "V", "V", "V", "V", "V", "V", "V", "V", "V", "V", "V", "V", "V", "V", "Te", "Te", "Te", "Te", "Te", "Te", "Te", "Cd", "Cd", "Cd", "Cd", "Cd", "Cd", "Te", "Te", "Te", "Te", "Te", "Te", "Zn", "Zn", "Zn", "Zn", "Zn", "Zn", "Te", "Te", "Te", "Te", "Te", "Te", "Cd", "Cd", "Cd", "Cd", "Cd", "Cd", "Te", "Te", "Te", "Te", "Te", "Te", "Zn", "Zn", "Zn", "Zn", "Zn", "Zn", "Te", "Te", "Te", "Te", "Te", "Te", "Cd", "Cd", "Cd", "Cd", "Cd", "Cd", "Te", "Te", "Te", "Te", "Te", "Te", "Zn", "Zn", "Zn", "Zn", "Zn", "Zn", "Te", "Te", "Te", "Te", "Te", "Te", "Cd", "Cd", "Cd", "Cd", "Cd", "Cd", "Te", "Te", "Te", "Te", "Te", "Te", "Zn", "Zn", "Zn", "Zn", "Te", "Zn", "Te", "Te", "Te", "Te", "Te", "Zn", "V", "V", "V", "V", "V", "V", "V", "V", "V", "V", "V", "V", "V", "V", "V", "V", "C", "C", "C", "C", "C", "C", "C", "C", "C", "C", "C", "C", "C", "C", "C", "C", "V", "V", "V", "V", "V", "V", "V", "V", "V", "V", "V", "V", "V", "V", "V", "V", "Al", "Al", "Al", "Al", "Al", "Al", "Al", "Al", "Al", "Al", "Al", "Al", "Al", "Al", "Al", "Al", "V", "V", "V", "V", "V", "V", "V", "V", "V", "V", "V", "V", "V", "V", "V", "V", "C", "C", "C", "C", "C", "C", "C", "C", "C", "C", "C", "C", "C", "C", "C", "C", "V", "V", "V", "V", "V", "V", "V", "V", "V", "V", "V", "V", "V", "V", "V", "V", "Al", "Al", "Al", "Al", "Al", "Al", "Al", "Al", "Al", "Al", "Al", "Al", "Al", "Al", "Al", "Al"], "cartesian_positions_angstrom": [[-7.692, 7.995, -16.873], [-2.938, 14.118, -16.875], [-7.953, 10.773, -16.857], [-0.13, 13.018, -16.844], [-1.793, 2.937, -16.857], [2.926, 9.109, -16.847], [-5.42, 12.429, -16.842], [-5.725, 15.252, -16.876], [0.706, 4.64, -16.865], [-4.846, 6.909, -16.825], [-5.128, 9.654, -16.799], [-2.629, 11.32, -16.774], [-2.076, 5.778, -16.832], [0.427, 7.455, -16.808], [0.125, 10.212, -16.771], [-2.35, 8.57, -16.747], [-1.16, 14.344, -15.8], [-2.792, 4.274, -15.787], [-3.987, 15.413, -15.812], [-6.199, 10.962, -15.725], [0.196, 0.352, -15.744], [-3.681, 12.652, -15.716], [-6.45, 13.745, -15.795], [-5.922, 8.172, -15.715], [-0.037, 3.152, -15.766], [-0.87, 11.554, -15.656], [-0.308, 5.937, -15.743], [1.911, 10.416, -15.693], [2.194, 7.605, -15.712], [-3.114, 7.051, -15.668], [-3.407, 9.853, -15.613], [-0.605, 8.743, -15.618], [-6.977, 9.475, -14.704], [-2.28, 15.594, -14.719], [-1.91, 12.915, -14.659], [-3.872, 5.507, -14.64], [-4.976, 16.71, -14.694], [0.919, 11.783, -14.674], [-0.786, 1.674, -14.669], [-1.053, 4.448, -14.672], [1.441, 6.072, -14.691], [-4.464, 11.162, -14.606], [-4.755, 13.967, -14.656], [-7.242, 12.296, -14.68], [-1.328, 7.222, -14.628], [1.203, 8.918, -14.611], [-1.648, 10.088, -14.502], [-4.187, 8.328, -14.545], [-5.551, 5.783, -12.594], [-2.852, 11.772, -12.558], [-5.649, 9.645, -12.536], [-2.506, 4.239, -12.507], [2.951, 9.038, -12.525], [-6.429, 13.693, -12.508], [-2.377, 8.315, -12.477], [0.332, 6.838, -12.292], [0.207, 10.532, -12.229], [-3.928, 15.68, -12.227], [0.467, 2.486, -12.208], [-2.355, 6.349, -9.995], [-2.383, 11.228, -9.504], [0.275, 11.107, -9.395], [0.274, 6.666, -9.407], [-0.222, 2.248, -9.463], [-4.574, 15.639, -9.455], [-4.996, 11.201, -9.185], [-4.869, 6.795, -9.22], [-4.462, 4.678, -7.736], [-4.492, 8.996, -7.768], [-4.494, 13.492, -7.91], [0.058, -0.006, -8.033], [0.081, 4.315, -7.917], [0.036, 8.896, -7.84], [-2.234, 13.403, -6.376], [-6.702, 8.936, -6.376], [2.234, 4.468, -6.376], [2.234, 8.936, -6.376], [-2.234, 4.468, -6.376], [-2.234, 8.936, -6.376], [-2.234, 11.169, -4.653], [-6.702, 6.702, -4.653], [-6.702, 11.169, -4.653], [2.234, 6.702, -4.653], [-2.234, 2.234, -4.653], [-2.234, 6.702, -4.653], [0.0, 11.169, -2.929], [-4.468, 6.702, -2.929], [-4.468, 11.169, -2.929], [-4.468, 15.637, -2.929], [0.0, 2.234, -2.929], [0.0, 6.702, -2.929], [-4.468, 4.468, -1.464], [-4.468, 8.936, -1.464], [-4.468, 13.403, -1.464], [0.0, 0.0, -1.464], [0.0, 4.468, -1.464], [0.0, 8.936, -1.464], [-2.234, 13.403, 0.0], [-6.702, 8.936, 0.0], [2.234, 4.468, 0.0], [2.234, 8.936, 0.0], [-2.234, 4.468, 0.0], [-2.234, 8.936, 0.0], [-2.234, 11.169, 1.724], [-6.702, 6.702, 1.724], [-6.702, 11.169, 1.724], [2.234, 6.702, 1.724], [-2.234, 2.234, 1.724], [-2.234, 6.702, 1.724], [0.0, 11.169, 3.447], [-4.468, 6.702, 3.447], [-4.468, 11.169, 3.447], [-4.468, 15.637, 3.447], [0.0, 2.234, 3.447], [0.0, 6.702, 3.447], [-4.468, 4.468, 4.912], [-4.468, 8.936, 4.912], [-4.468, 13.403, 4.912], [0.0, 0.0, 4.912], [0.0, 4.468, 4.912], [0.0, 8.936, 4.912], [-2.234, 13.403, 6.376], [-6.702, 8.936, 6.376], [2.234, 4.468, 6.376], [2.234, 8.936, 6.376], [-2.234, 4.468, 6.376], [-2.234, 8.936, 6.376], [-2.166, 11.195, 8.122], [-6.773, 6.719, 8.12], [-6.802, 11.191, 8.094], [2.302, 6.734, 8.184], [-2.276, 2.231, 8.168], [-2.25, 6.723, 8.019], [-4.448, 6.524, 9.664], [-0.003, 1.685, 9.81], [-0.054, 10.652, 9.832], [-4.464, 15.417, 9.904], [-4.402, 11.421, 9.859], [-0.139, 6.549, 9.946], [-0.25, 4.08, 10.34], [-4.556, 8.934, 10.345], [-0.332, 10.974, 12.419], [-4.534, 15.989, 12.465], [-2.79, 8.962, 12.532], [-3.542, 11.962, 12.483], [-2.28, 3.77, 12.544], [-6.618, 9.175, 12.54], [-1.617, 14.593, 12.588], [-6.279, 13.273, 12.6], [1.71, 8.492, 12.593], [-0.798, 6.584, 12.593], [0.322, 12.38, 14.624], [-4.735, 9.06, 14.627], [-7.259, 7.34, 14.563], [-2.272, 10.728, 14.607], [0.85, 6.835, 14.689], [-7.557, 10.18, 14.712], [3.347, 8.51, 14.701], [-5.303, 14.601, 14.737], [-5.05, 11.906, 14.691], [-4.495, 6.211, 14.692], [0.568, 9.664, 14.716], [-1.666, 5.14, 14.719], [-2.544, 13.438, 14.696], [-1.408, 2.352, 14.702], [-1.954, 7.916, 14.741], [1.166, 4.047, 14.764], [-5.502, 7.55, 15.683], [-8.275, 8.678, 15.717], [-5.796, 10.353, 15.714], [-0.503, 10.932, 15.755], [-0.184, 8.141, 15.741], [-3.545, 14.803, 15.728], [2.606, 7.016, 15.745], [0.34, 2.55, 15.752], [2.294, 9.809, 15.772], [-2.729, 6.437, 15.754], [-2.991, 9.244, 15.77], [0.074, 5.338, 15.77], [-0.778, 13.688, 15.733], [-3.308, 11.989, 15.788], [-2.435, 3.642, 15.789], [-6.072, 13.147, 15.85], [-6.55, 8.837, 16.827], [-3.767, 7.745, 16.85], [-4.05, 10.515, 16.853], [-4.558, 16.138, 16.845], [-1.24, 9.434, 16.864], [-0.394, 1.045, 16.861], [-1.818, 15.019, 16.834], [-1.521, 12.213, 16.854], [1.27, 11.108, 16.889], [-3.488, 4.959, 16.861], [-0.95, 6.64, 16.873], [1.56, 8.303, 16.877], [1.822, 5.551, 16.896], [-6.823, 11.639, 16.888], [-4.301, 13.332, 16.894], [-0.675, 3.843, 16.881], [-2.067, 7.94, 19.008], [0.17, 12.403, 19.012], [-2.341, 10.731, 19.004], [-4.576, 6.259, 19.0], [-2.594, 13.531, 19.008], [-5.123, 11.838, 19.016], [-4.861, 9.042, 19.004], [-7.348, 7.376, 19.006], [-5.388, 14.647, 19.011], [-7.636, 10.151, 19.009], [3.262, 8.491, 19.01], [0.734, 6.826, 19.023], [1.017, 4.025, 19.018], [-1.489, 2.345, 19.014], [0.459, 9.613, 19.012], [-1.785, 5.146, 19.012], [-3.754, 7.751, 21.142], [-1.518, 12.218, 21.145], [-4.033, 10.54, 21.141], [-1.796, 15.01, 21.145], [-4.308, 13.335, 21.138], [-6.825, 11.66, 21.142], [-6.549, 8.868, 21.15], [-4.588, 16.131, 21.142], [1.835, 5.519, 21.139], [-0.4, 1.054, 21.143], [1.556, 8.316, 21.141], [-0.96, 6.636, 21.139], [-0.681, 3.845, 21.145], [1.275, 11.106, 21.144], [-1.24, 9.429, 21.14], [-3.474, 4.96, 21.144], [-2.997, 9.236, 22.245], [-0.763, 13.705, 22.25], [-3.278, 12.027, 22.244], [-5.512, 7.563, 22.25], [-3.558, 14.823, 22.245], [-6.068, 13.15, 22.243], [-5.792, 10.356, 22.248], [-8.306, 8.683, 22.25], [2.588, 7.01, 22.242], [0.351, 2.542, 22.25], [2.31, 9.803, 22.248], [-0.202, 8.124, 22.242], [0.076, 5.334, 22.243], [-2.439, 3.658, 22.251], [-0.482, 10.914, 22.246], [-2.717, 6.448, 22.245], [-1.958, 7.932, 23.349], [0.271, 12.4, 23.356], [-2.24, 10.721, 23.347], [-4.473, 6.258, 23.351], [-2.524, 13.516, 23.347], [-5.036, 11.844, 23.348], [-4.754, 9.051, 23.349], [-7.275, 7.374, 23.351], [-5.319, 14.639, 23.346], [-7.553, 10.173, 23.354], [3.34, 8.495, 23.351], [0.832, 6.822, 23.346], [1.11, 4.033, 23.351], [-1.406, 2.353, 23.357], [0.552, 9.61, 23.349], [-1.679, 5.147, 23.352], [-3.634, 7.755, 25.477], [-1.44, 12.209, 25.472], [-3.938, 10.543, 25.472], [-1.713, 15.015, 25.463], [-4.243, 13.355, 25.472], [-6.74, 11.667, 25.477], [-6.452, 8.864, 25.466], [-4.521, 16.14, 25.489], [1.918, 5.538, 25.496], [-0.328, 1.035, 25.492], [1.643, 8.305, 25.507], [-0.838, 6.645, 25.5], [-0.579, 3.848, 25.486], [1.36, 11.08, 25.488], [-1.127, 9.419, 25.493], [-3.371, 4.96, 25.478]]}}], "notes_on_the_results": {"notes": ["in cells 1 and 2 the two interfaces together are rich in the semiconductor's anions, as the search could choose among a face's endings and add atoms; a real contact with fewer to draw on could have another barrier", "the search could add or remove atoms at the chemical potentials given, as if from a reservoir, and the interface energy includes what that gained; had the two crystals been their only source, with pure elements left over or the alloy's proportions shifted, the same cells would give 1.92 J/m², or less if those elements reacted in turn", "along (001) this ordered alloy is a stack of pure planes, and the search tried only three of each face's four endings, so which parent compound's layer meets the contact, and a surplus of up to a plane, may come from that limit or from only a slight preference"]}, "run_times": ["structure search with the learned potential PET-MAD, 3 runs (279 to 311 atoms): 1,537 to 2,014 s each on 16 vCPUs (AMD EPYC).", "r²SCAN relaxation in our DFT code, 2 runs (279 to 291 atoms): 282 to 639 s each on 60 vCPUs (AMD EPYC, Intel Xeon).", "r²SCAN single point in our DFT code (291 atoms): 1,365 s on 60 vCPUs (AMD EPYC).", "r²SCAN single point in our DFT code (279 atoms): 326 s on 60 vCPUs (Intel Xeon)."]}